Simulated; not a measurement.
{"formula": "La2AlP3", "space_group": "C2/c", "property": "effective masses", "method": {"name": "r²SCAN without spin–orbit coupling or phonons, as the bare bands' conductivity masses, averaged over each edge's carriers at 300 K", "program": "The DFT code and BoltzTraP2 26.3.1", "known_error": "In our tests against HSE06 with spin–orbit coupling, r²SCAN's mean masses were 8% off for the electrons of 12 semiconductors and 13% off for the holes of nine, which were mostly too light."}, "notes": ["A carrier's mass is the harmonic mean over directions.", "The distance to the next band is the least at one k-point, among the states within 0.1 eV of the edge.", "Coordinates of k are in the reciprocal axes of the conventional cell."], "structure": {"cell": {"a": 6.441, "b": 12.911, "c": 14.133, "beta": 94.57}, "sites": [["La", "8f", 0.2312, 0.21, 0.342], ["La", "8f", 0.2459, 0.1008, 0.9276], ["Al", "8f", 0.2261, 0.4967, 0.8433], ["P", "4e", 0, 0.0167, 0.25], ["P", "4e", 0, 0.3964, 0.25], ["P", "8f", 0.1908, 0.3165, 0.8694], ["P", "8f", 0.2335, 0.1029, 0.5234]], "relaxed_in": "r²SCAN", "starting_structure": "a calculated one from the Alexandria database"}, "values": {"electron_mass_mₑ": 0.94, "electron_masses_by_direction_mₑ": {"along b": 0.61, "at 13° from [101]": 1.2, "at 28° from [10−1]": 1.5}, "electron_density_of_states_mass_mₑ": 1.1, "effective_density_of_conduction_states_at_300_K_per_cm3": 2.9e+19, "conduction_bottom_at": "zone-boundary point k = (0, 1, 0)", "distance_to_the_next_conduction_band_eV": 0.0, "hole_mass_mₑ": 0.57, "hole_masses_by_direction_mₑ": {"at 18° from [101]": 0.31, "at 23° from [10−1]": 0.69, "along b": 1.5}, "hole_density_of_states_mass_mₑ": 0.68, "effective_density_of_valence_states_at_300_K_per_cm3": 1.4e+19, "valence_top_at": "Γ", "distance_to_the_next_valence_band_eV": 0.07}, "ground_state": {"method": "r²SCAN", "program": "dft", "energy_above_hull_meV_per_atom": 95, "magnetic_order": "none"}, "notes_on_the_results": {"notes": ["The remaining notes are on the crystal's structure and ground state.", "At its size, the gap in r²SCAN is typically 20 to 40% too narrow, by our tests, and can be under half the real one."]}, "run_times": {"this_property": ["r²SCAN single point with band energies, 6 runs (24 atoms, 40 k-points): from 21 s (bands at 39 k-points) to 79 s (bands at 320 k-points) on 16 vCPUs (AMD EPYC), summing to 4.8 min.", "BoltzTraP2, band interpolation and Boltzmann transport (24 atoms, 8 bands, 569 irreducible k-points): 20 s on 4 vCPUs (Intel Xeon).", "Together these used 78 vCPU-minutes."]}}